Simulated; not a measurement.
{"title": "Selective deposition: Mo(NMe₂)₄ [tetrakis(dimethylamido)molybdenum] on a layer of the inhibitor aniline on bare W(110)", "layer": {"each_molecule_binds_by": "aniline → C₆H₆N* + ½ H₂", "molecules_in_the_full_cell": 4, "molecules_per_nm2": 2.7, "note": "The layer is taken as given here, whether or not it would form and last at a process's temperature."}, "notation": "A star marks what is bound to the surface, and an inhibitor's group is written as its formula in square brackets.", "series": [{"series": "Selective deposition: Mo(NMe₂)₄ [tetrakis(dimethylamido)molybdenum] on a layer of aniline on each surface", "what_changes": "the surface"}, {"series": "Selective deposition: each precursor on a layer of aniline on bare W(110)", "what_changes": "the precursor"}, {"series": "Selective deposition: Mo(NMe₂)₄ [tetrakis(dimethylamido)molybdenum] on a layer of each inhibitor on bare W(110)", "what_changes": "the inhibitor"}], "method": {"slab": "The slab was cut from the bulk crystal, with 4 atomic layers. The lowest 2 are held at the bulk's places. Its pattern was then repeated in a wider cell. Learned potentials proposed the layer's packing. For this record DFT relaxed all but the 42 held atoms of the slab's 136 (W₈₄C₂₄H₂₄N₄), in a periodic cell of 12.94 by 12.94 Å at 118° (1.48 nm²) that is 30 Å high. Those atoms and that height are the full layer's.", "dft": "Plane-wave PAW DFT, with a cutoff of 510 eV (around which the plane waves fade out), a 2×2 mesh of k-points shifted from Γ by 0.5 and 0.5 of a step, Gaussian smearing of 0.2 eV and a dipole correction. Each gas is one molecule in a box, at the same cutoff. Structures were converged on r²SCAN+rVV10's own forces, to 0.05 eV/Å, or at worst 0.1, unless a doubt says otherwise, by our optimiser, in which a learned potential only chooses the next point. Each energy is then a single point with a search for lower electronic states, magnetic ones included. The values in optB88-vdW and rev-vdW-DF2 are such single points on r²SCAN+rVV10's structures, and not those methods' own minima or saddles.", "search": "The structures were proposed by the potential PET-MAD (PET-MAD-S 1.6, learned from r²SCAN without spin), with D3(BJ) added. For binding, the whole precursor was dropped on the layer from up to 32 starts, and the lowest were briefly annealed with the layer. A reaction's own start counts as bound too, unless the potential's way in to it has a hump that would hinder it. A lower start behind such a hump is noted, or listed as a reaction if it binds by over 1.8 eV. Each search's energies count from the lowest, in DFT, of a few forms of the layer alone, among them any lower one that it had itself made. These reactions were searched, unless a note says otherwise: the sort that is fastest on the clean face and up to two others, at the roomiest places that the layer leaves, and the likeliest of a few sorts of attack on the inhibitor. For each, the precursor was lowered into the layer from up to 32 starts, held with its bonds half made, and annealed. The lowest structures were climbed to saddles, or scanned along those bonds. Where the top was low, the precursor was also drawn back out by stages, to look for a higher point on its way in. DFT then converged the best path's top and its products, but didn't follow the path between them. A saddle has a negative curvature in DFT along the reacting bonds, and may have soft unstable motions besides. Where none was reached, the top is a structure that springs held, without the springs' energy, which can lie above or below the true saddle. Where the way in has a top too, the values are for the one whose free energy at 500 K is estimated to be higher, and each rate takes whichever is higher by its own method and temperature. A second learned potential also annealed some of the best structures, and its structure is used where DFT found that clearly lower. A lower pose or path, or another reaction altogether, may exist.", "states": "All of these are r²SCAN+rVV10's, unless a key names another method. An atom's number is its place in the cell, and a bonded neighbour is any atom within about 1.3 times the sum of the covalent radii, which at a saddle can be a mere contact. Energies count from the surface before the step, with any arriving gas far away. Atoms' moments are Hirshfeld's. The dipole is the whole cell's, and is positive where its positive end is on top. The room above a site is the mean distance to the inhibitors' nearest heavy atom from points 1.5, 3 and 4.5 Å above it, each counted up to 6 Å. Positions are those of the precursor and the atoms that hold it, with the vacuum along +z.", "rates": "Rates are by transition-state theory, from each named method's energies on r²SCAN+rVV10's structures, with a value for each temperature. The spread is the range of the methods' logarithms. rev-vdW-DF2 and optB88-vdW are close kin, so their agreement shows little. Gases are ideal, with their translation, rigid rotation, symmetry number and spin. Estimated vibrations come from a rule of ours, which turns a gas's rigid motions into soft vibrations and is fitted to calculated ones, so their prefactors are only typical ones. On 919 calculated states, most of them outside that fit, it misses the free energy's thermal part by 12% on average (about 13-fold in a rate at 280 °C), and by far more with bulky ligands, so it's shifted to match a like calculated state where there is one. For a bulky precursor that is bonded or reacting on an insulator's layer, that shift instead comes from fits of ours to how tightly its structure is held, made on about 4,000 calculated states. With each face left out in turn, they miss those states' thermal part by 5% on average (about threefold in a rate at 250 °C). They're less sure in the most crowded states, and at a top that is no saddle. On a conductor's layer the same fits are used, and are less sure, since they were made on insulators. They're corrected there by half of their mean miss on the clean face, for that precursor or else for others. Every site is taken to cover 0.2 nm², to match the calculated one, to ignore its neighbours and to trap each molecule that strikes it while it's empty. Desorption follows from that by detailed balance. “At once” marks a constant over kT/h, about 10¹³ s⁻¹, where this theory fails and no spread is given. A reaction's rate is how fast an unreacted site is converted for good, if that were its only reaction. A product can fall back until its by-product leaves, or until a further step uses it up, which is assumed to take a second. Only the time that a site spends unreacted is counted, so a rate can exceed that step's. An H atom that splits off an arriving molecule on a metal is assumed not to return. The rate includes the wait for a molecule, so it can't exceed the collisions, and methods that all reach that limit may still differ on the barrier. Tunnelling, other conformers and a weakly bound molecule's free gliding are left out, so the spread isn't the whole error. These are single steps on an ideal face, and not rates of growth."}, "known_errors": ["This method's transition states missed our check against measurements: r²SCAN+rVV10 put 18 of 19, mostly of small molecules on silicon and metals, lower against the gas than experiments do, and was off by 0.38 eV on average (76% of their mean size, or 3.7 decades in a rate at 250 °C), and rev-vdW-DF2 by 0.30 eV (59%). A second check judged r²SCAN+rVV10's mean errors by pass marks that we fixed beforehand. Its measurements are mostly of small molecules, and its desorptions mostly of weakly bound ones, near 200 K. The 55 free-energy barriers to desorption from metals were 22% off, mostly too high, which passes, but is no better than guessing one value for all (rev-vdW-DF2 was 30% off, mostly too low, and misses). Without Au and Ag r²SCAN+rVV10's error is 32%, which would miss. The 31 on bare oxides and graphite were 18% off, which passes (rev-vdW-DF2 was 29% off, and misses). The 20 prefactors of desorption were 1.5 decades off, mostly too high, which only just passes, but is no better than guessing one value for all. The 16 free-energy barriers to a first reaction on metals were 26% off, mostly too low, which misses (rev-vdW-DF2 was 26% off, mostly too low, and misses). The 14 free-energy barriers to a layer's decomposition on metals were 51% off, mostly too high, which misses, and is no better than guessing one value for all (rev-vdW-DF2 was 50% off, and misses). The worst was four times too high, in a perfect layer that left its fragments no free site, and 3 more layers gave no value. The 10 chances that a precursor reacts at a collision were 4.2 decades off, too high in 8, which misses, and is no better than guessing one value for all (rev-vdW-DF2 was 4.0 decades off, too high in 8, and misses). About half of those references are our estimates from the dose that saturates a face, whereas the calculation is for its best site. The 12 chances that H₂ or CH₄ reacts at a collision with a metal were 1.6 decades off, too high in 12, which passes (rev-vdW-DF2 was 1.0 decades off, too high in 10, and passes). The 43 full layers' densities were 27% off, which misses. On metals the outcome was right for 42 of 43 molecules that react on heating, and 18 of 27 that leave whole, which misses. Another 5 of its slowest cases hadn't ended. No rate was checked for a precursor of Mo, Ru or Hf, on a native oxide, or for any precursor on a layer.", "The layer is one packing in a small periodic cell, on an ideal slab, and a missing molecule repeats in every cell. A real layer has a range of gaps, and boundaries and dirt, and can spread aside to make room. A co-reactant can also change it, as by hydrolysing a silane's remaining ligands. So these numbers don't say whether a real film grows. No barrier in a layer has been checked against a measurement.", "Forty cases on layers were searched again, from another seed and with twice the effort. In r²SCAN+rVV10, 76 bound states moved by 0.06 eV on average (5% of the binding), and three were lower by 0.2 to 0.9 eV. 126 reactions' tops moved by 0.15 eV (13% of their mean distance from the gas's level): 12 were lower by 0.2 to 1.3 eV, and 14 higher by 0.2 to 1.0. So the fastest rate at 250 °C moved over a hundredfold on 17 of 75 faces. Both searches share their potentials and their rules for sites, and can miss the same path.", "Outside the rates, energies are electronic ones, extrapolated to no smearing, with no zero-point, thermal or entropy terms and no spin–orbit coupling. They hold for this slab and coverage, and the slab's size wasn't varied for this case.", "These are calculated steps on ideal slabs, and no forecast of whether or where a film grows, even where the methods agree. A rule that we built on such steps called 22 of 50 published cases of selective deposition rightly (44%), where always saying “no selectivity” gets 25."], "on_the_full_layer": {"the_layer_alone": {"room_above_the_roomiest_site_Å": 2.6, "work_function_eV": 3.13, "dipole_e_Å": 1.58}, "binding": {"value": {"quantity": "adsorption energy of the whole precursor, which is negative where it binds", "eV": {"r²SCAN+rVV10": -0.81, "optB88-vdW": -0.99, "rev-vdW-DF2": -0.71}, "agreement": "The slab's 3 methods with dispersion agree on the sign, and span 0.28 eV, or 35% of r²SCAN+rVV10's value."}, "held_by": "no bond or hydrogen bond, going by distances", "shortest_distances_Å": {"its H to an inhibitor's H": 1.89}, "height_of_its_Mo_above_the_undisturbed_layer's_highest_heavy_atom_Å": 1.5, "bader_charge_of_the_bound_molecule_e": 0.17}, "reactions": [{"sort": "scission of its Mo–NMe₂ bond", "equation": "Mo(NMe₂)₄ → Mo(NMe₂)₃* + NMe₂*"}, {"sort": "scission of one of its C–H bonds", "equation": "Mo(NMe₂)₄ → C₈H₂₃MoN₄* + H*, by C–H scission", "outcome": "DFT converged a saddle, which in the learned potential leads from the whole precursor to the products.", "doubts": ["Some of these results are doubtful; see the notes after them."], "values": [{"quantity": "energy of the saddle, from the layer and the gas apart", "eV": {"r²SCAN+rVV10": 0.2, "optB88-vdW": 0.07, "rev-vdW-DF2": 0.35}, "agreement": "The slab's 3 methods with dispersion agree on the sign, and span 0.28 eV, or 140% of r²SCAN+rVV10's value."}, {"quantity": "barrier, from the bound precursor to the saddle", "eV": {"r²SCAN+rVV10": 1.01, "optB88-vdW": 1.07, "rev-vdW-DF2": 1.06}, "agreement": "The slab's 3 methods with dispersion span 0.06 eV, or 6% of r²SCAN+rVV10's value."}, {"quantity": "that top less the same reaction's on the clean face, each from its own reactants apart, in its own cell and at its own best site, which needn't be the same one", "eV": {"r²SCAN+rVV10": 4.59, "optB88-vdW": 3.72, "rev-vdW-DF2": 4.17}, "agreement": "The slab's 3 methods with dispersion agree on the sign, and span 0.87 eV, or 19% of r²SCAN+rVV10's value."}, {"quantity": "reaction energy with all the products on the surface, from the layer and the gas apart", "eV": {"r²SCAN+rVV10": -0.43, "optB88-vdW": -0.38, "rev-vdW-DF2": -0.13}, "agreement": "The slab's 3 methods with dispersion agree on the sign, and span 0.30 eV, or 70% of r²SCAN+rVV10's value."}], "states": [{"state": "the reaction's top", "energy_eV": 0.2, "lengths_Å": {"C138–H141": 1.73, "H141–W76": 2.13, "C138–W77": 3.13}, "height_of_its_Mo_above_the_undisturbed_layer's_highest_heavy_atom_Å": 0.6, "bonded_neighbours_Å": {"W76": "H141 2.13, 10 W at 2.64 to 3.18", "W77": "H141 1.91, 10 W at 2.67 to 3.18", "C138": "H143 1.08, H142 1.09, N139 1.36", "H141": "W77 1.91, W76 2.13"}, "bader_charges_e": {"W76": 0.16, "W77": 0.12, "C138": 0.43, "H141": -0.33}, "work_function_eV": 2.39, "dipole_e_Å": 2.18}, {"state": "the products on the surface", "energy_eV": -0.43, "lengths_Å": {"C138–H141": 2.8, "H141–W76": 3.14, "C138–W77": 2.31}, "height_of_its_Mo_above_the_undisturbed_layer's_highest_heavy_atom_Å": 0.2, "bonded_neighbours_Å": {"W76": "10 W at 2.62 to 3.16", "W77": "H141 1.94, C138 2.31, 10 W at 2.69 to 3.22", "C138": "H142 1.11, H143 1.11, N139 1.48, W77 2.31", "H141": "W82 1.88, W77 1.94, W81 2.07"}, "bader_charges_e": {"W76": 0.11, "W77": 0.39, "C138": -0.05, "H141": -0.49}, "work_function_eV": 2.67, "dipole_e_Å": 1.95}], "positions_Å": {"the reaction's top": "W76 10.25 1.69 12.60; W77 10.04 4.35 12.67; Mo137 9.34 1.96 18.01; C138 9.30 3.71 15.65; N139 10.08 3.15 16.60; C140 11.38 3.78 16.80; H141 9.62 3.11 14.06; H142 9.39 4.78 15.46; H143 8.31 3.28 15.57; H144 11.30 4.69 17.39; H145 11.79 4.05 15.82; H146 12.07 3.09 17.30; C147 6.63 0.69 18.50; N148 7.42 1.83 18.06; C149 6.63 3.05 18.02; H150 7.27 -0.18 18.65; H151 5.89 0.42 17.74; H152 6.10 0.91 19.44; H153 6.20 3.28 19.00; H154 7.25 3.90 17.71; H155 5.80 2.97 17.30; C156 9.82 4.24 19.86; N157 9.83 2.80 19.68; C158 9.84 2.10 20.95; H159 10.76 4.59 20.31; H160 9.71 4.75 18.90; H161 9.00 4.56 20.52; H162 10.73 2.36 21.53; H163 9.83 1.02 20.79; H164 8.96 2.37 21.56; C165 9.72 -1.03 17.67; N166 10.24 0.25 18.10; C167 11.59 0.14 18.64; H168 8.77 -0.91 17.15; H169 9.56 -1.69 18.54; H170 10.42 -1.55 17.00; H171 11.94 1.10 19.01; H172 12.29 -0.22 17.87; H173 11.61 -0.58 19.47"}, "notes_on_the_results": {"doubts": ["The search moved inhibitors by up to 1.8 Å across the face, and the energies include that. No barrier to those moves was calculated, so the layer may block more than this shows."]}}, {"sort": "an attack at the inhibitor's own N–H", "equation": "[C₆H₅N]H* + Mo(NMe₂)₄ → [C₆H₅N]Mo(NMe₂)₃* + HNMe₂", "outcome": "DFT converged a saddle, which in the learned potential leads from the whole precursor to the products. On the way in between the inhibitors, the potential found no hump that lay above both its own top of the reaction and a level 1.1 eV under the gas.", "values": [{"quantity": "energy of the saddle, from the layer and the gas apart", "eV": {"r²SCAN+rVV10": 0.53, "optB88-vdW": 0.45, "rev-vdW-DF2": 0.75}, "agreement": "The slab's 3 methods with dispersion agree on the sign, and span 0.30 eV, or 57% of r²SCAN+rVV10's value."}, {"quantity": "barrier, from the bound precursor to the saddle", "eV": {"r²SCAN+rVV10": 1.35, "optB88-vdW": 1.44, "rev-vdW-DF2": 1.46}, "agreement": "The slab's 3 methods with dispersion span 0.11 eV, or 8% of r²SCAN+rVV10's value."}, {"quantity": "reaction energy with all the products on the surface, from the layer and the gas apart", "eV": {"r²SCAN+rVV10": -0.98, "optB88-vdW": -1.08, "rev-vdW-DF2": -0.75}, "agreement": "The slab's 3 methods with dispersion agree on the sign, and span 0.33 eV, or 34% of r²SCAN+rVV10's value."}, {"quantity": "reaction energy with its last product in the gas, from the layer and the gas apart", "eV": {"r²SCAN+rVV10": -0.56, "optB88-vdW": -0.55, "rev-vdW-DF2": -0.38}, "agreement": "The slab's 3 methods with dispersion agree on the sign, and span 0.18 eV, or 32% of r²SCAN+rVV10's value."}], "states": [{"state": "the reaction's top", "energy_eV": 0.53, "lengths_Å": {"H118–N139": 1.38, "Mo137–N111": 2.37, "N111–H118": 1.24, "Mo137–N139": 2.3}, "height_of_its_Mo_above_the_undisturbed_layer's_highest_heavy_atom_Å": -0.3, "bonded_neighbours_Å": {"N111": "H118 1.24, C112 1.42, W68 2.14, Mo137 2.37", "H118": "N111 1.24", "Mo137": "N166 1.93, N148 1.95, N157 1.99, N139 2.30, N111 2.37", "N139": "C138 1.45, C140 1.45, Mo137 2.30"}, "bader_charges_e": {"N111": -1.31, "H118": 0.47, "Mo137": 1.93, "N139": -1.17}, "work_function_eV": 2.79, "dipole_e_Å": 1.85}, {"state": "the products on the surface", "energy_eV": -0.98, "lengths_Å": {"H118–N139": 1.02, "Mo137–N111": 1.98, "N111–H118": 5.16, "Mo137–N139": 5.16}, "height_of_its_Mo_above_the_undisturbed_layer's_highest_heavy_atom_Å": -0.6, "bonded_neighbours_Å": {"N111": "C112 1.44, Mo137 1.98, W68 2.07", "H118": "N139 1.02", "Mo137": "N148 1.93, N166 1.94, N157 1.96, N111 1.98", "N139": "H118 1.02, C140 1.45, C138 1.45"}, "bader_charges_e": {"N111": -1.25, "H118": 0.36, "Mo137": 1.95, "N139": -1.04}, "moments_muB": {"cell": 0.43, "N111": 0.01, "H118": 0.0, "Mo137": 0.36, "N139": 0.0}, "work_function_eV": 2.77, "dipole_e_Å": 1.87}, {"state": "the surface without what leaves", "energy_eV": -0.56, "lengths_Å": {"Mo137–N111": 1.97}, "height_of_its_Mo_above_the_undisturbed_layer's_highest_heavy_atom_Å": -0.6, "bonded_neighbours_Å": {"N111": "C112 1.45, Mo137 1.97, W68 2.08", "Mo137": "N148 1.94, N166 1.95, N157 1.96, N111 1.97, C112 2.64"}, "bader_charges_e": {"N111": -1.24, "Mo137": 1.97}, "moments_muB": {"cell": 0.41, "N111": 0.03, "Mo137": 0.35}, "work_function_eV": 2.59, "dipole_e_Å": 2.02}]}], "rates": {"celsius": [150, 250, 350], "gas_pressure_Pa": 10, "log10_collisions_with_a_site_per_second": [4.2, 4.1, 4.1], "the_whole_molecule": {"vibrations": "estimated", "entropy_of_adsorption_J_per_mol_K_at_250_C_and_1_bar": -205, "desorption": {"log10_prefactor_per_second_at_250_C": 18.6, "arrhenius_activation_energy_eV_at_250_C": {"r²SCAN+rVV10": 0.7, "rev-vdW-DF2": 0.6, "optB88-vdW": 0.88}, "log10_rate_constant_per_second": {"r²SCAN+rVV10": [10.3, 11.9, 13.0], "rev-vdW-DF2": [11.5, 12.9, "at once"], "optB88-vdW": [8.1, 10.2, 11.5], "spread": [3.4, 2.7, null]}}, "log10_share_of_sites_taken_if_it_did_not_react": {"r²SCAN+rVV10": [-6.1, -7.7, -8.8], "rev-vdW-DF2": [-7.3, -8.8, -9.7], "optB88-vdW": [-4.0, -6.0, -7.4], "spread": [3.3, 2.8, 2.3]}}, "reactions": [{"equation": "Mo(NMe₂)₄ → Mo(NMe₂)₃* + NMe₂*"}, {"equation": "Mo(NMe₂)₄ → C₈H₂₃MoN₄* + H*, by C–H scission", "note": "By r²SCAN+rVV10 at 150 °C its H could return within a second, so its rate holds only if that H is carried off.", "vibrations": "estimated", "over_its_transition_state_from_the_bound_molecule": {"log10_prefactor_per_second_at_250_C": 12.3, "arrhenius_activation_energy_eV_at_250_C": {"r²SCAN+rVV10": 0.86, "rev-vdW-DF2": 0.9, "optB88-vdW": 0.91}, "log10_rate_constant_per_second": {"r²SCAN+rVV10": [2.1, 4.1, 5.4], "rev-vdW-DF2": [1.6, 3.6, 5.0], "optB88-vdW": [1.5, 3.5, 4.9], "spread": [0.6, 0.6, 0.5]}}, "log10_reverse_rate_constant_per_second": {"r²SCAN+rVV10": [6.2, 7.7, 8.7], "rev-vdW-DF2": [7.9, 9.0, 9.8], "optB88-vdW": [8.2, 9.3, 10.1], "spread": [2.0, 1.6, 1.4]}, "log10_chance_that_a_colliding_molecule_reacts_before_it_leaves": {"r²SCAN+rVV10": [-8.2, -7.8, -7.6], "rev-vdW-DF2": [-9.9, -9.3, -8.8], "optB88-vdW": [-6.7, -6.6, -6.6], "spread": [3.2, 2.7, 2.2]}, "log10_rate_per_site_per_second_if_it_were_the_only_reaction": {"r²SCAN+rVV10": [-4.0, -3.7, -3.5], "rev-vdW-DF2": [-5.8, -5.1, -4.7], "optB88-vdW": [-2.5, -2.5, -2.5], "spread": [3.3, 2.6, 2.2]}}, {"equation": "[C₆H₅N]H* + Mo(NMe₂)₄ → [C₆H₅N]Mo(NMe₂)₃* + HNMe₂, where the inhibitor's group is in square brackets", "vibrations": "estimated", "over_its_transition_state_from_the_bound_molecule": {"log10_prefactor_per_second_at_250_C": 9.5, "log10_rate_constant_per_second": {"r²SCAN+rVV10": [-4.8, -2.1, -0.2], "rev-vdW-DF2": [-6.1, -3.1, -1.1], "optB88-vdW": [-5.9, -3.0, -1.0], "spread": [1.3, 1.0, 0.9]}}, "log10_rate_per_site_per_second_if_it_were_the_only_reaction": {"r²SCAN+rVV10": [-10.9, -9.8, -9.1], "rev-vdW-DF2": [-13.4, -11.9, -10.8], "optB88-vdW": [-9.9, -9.0, -8.4], "spread": [3.5, 2.9, 2.4]}}]}}, "on_the_layer_with_one_molecule_missing": {"the_layer_alone": {"room_above_the_roomiest_site_Å": 4.0, "work_function_eV": 3.25, "dipole_e_Å": 1.47}, "binding": {"doubts": ["Some of these results are doubtful; see the notes after them."], "value": {"quantity": "adsorption energy of the whole precursor, which is negative where it binds", "eV": {"r²SCAN+rVV10": -0.94, "optB88-vdW": -1.07, "rev-vdW-DF2": -0.83}, "agreement": "The slab's 3 methods with dispersion agree on the sign, and span 0.24 eV, or 26% of r²SCAN+rVV10's value."}, "held_by": "no bond or hydrogen bond, going by distances", "shortest_distances_Å": {"its H to the face's W": 3.22}, "height_of_its_Mo_above_the_undisturbed_layer's_highest_heavy_atom_Å": 3.5, "bader_charge_of_the_bound_molecule_e": 0.12, "notes": ["optB88-vdW's values are less sure, since the program warned of the bound precursor (density in vacuum).", "rev-vdW-DF2's values are less sure, since the program warned of the bound precursor (density in vacuum)."], "notes_on_the_results": {"doubts": ["The program warned of the electronic state or energy of the bound precursor (density in vacuum)."]}}, "reactions": [{"sort": "scission of its Mo–NMe₂ bond", "equation": "Mo(NMe₂)₄ → Mo(NMe₂)₃* + NMe₂*", "outcome": "DFT converged a saddle, which in the learned potential leads from the whole precursor to the products.", "doubts": ["Its way in between the inhibitors wasn't followed all the way from the gas, and may have a higher point."], "values": [{"quantity": "energy of the saddle, from the layer and the gas apart", "eV": {"r²SCAN+rVV10": 0.1, "optB88-vdW": 0.54, "rev-vdW-DF2": 0.67}, "agreement": "The slab's 3 methods with dispersion agree on the sign, and span 0.57 eV, or 570% of r²SCAN+rVV10's value."}, {"quantity": "barrier, from the bound precursor to the saddle", "eV": {"r²SCAN+rVV10": 1.05, "optB88-vdW": 1.61, "rev-vdW-DF2": 1.49}, "agreement": "The slab's 3 methods with dispersion span 0.56 eV, or 53% of r²SCAN+rVV10's value."}, {"quantity": "that top less the same reaction's on the clean face, each from its own reactants apart, in its own cell and at its own best site, which needn't be the same one", "eV": {"r²SCAN+rVV10": 4.91, "optB88-vdW": 4.71, "rev-vdW-DF2": 4.9}, "agreement": "The slab's 3 methods with dispersion agree on the sign, and span 0.20 eV, or 4% of r²SCAN+rVV10's value."}, {"quantity": "reaction energy with all the products on the surface, from the layer and the gas apart", "eV": {"r²SCAN+rVV10": -0.76, "optB88-vdW": -0.36, "rev-vdW-DF2": -0.27}, "agreement": "The slab's 3 methods with dispersion agree on the sign, and span 0.49 eV, or 64% of r²SCAN+rVV10's value."}], "states": [{"state": "the reaction's top", "energy_eV": 0.1, "lengths_Å": {"Mo124–N126": 3.72, "Mo124–W77": 3.89, "N126–W77": 2.1}, "height_of_its_Mo_above_the_undisturbed_layer's_highest_heavy_atom_Å": 0.5, "bonded_neighbours_Å": {"W77": "N126 2.10, 10 W at 2.69 to 3.25", "Mo124": "N153 1.95, N135 2.02, N144 2.05, W82 2.84", "N126": "C127 1.43, C125 1.45, W77 2.10"}, "bader_charges_e": {"W77": 0.36, "Mo124": 1.45, "N126": -1.19}, "moments_muB": {"cell": 1.05, "W77": -0.01, "Mo124": 1.01, "N126": 0.0}, "work_function_eV": 2.78, "dipole_e_Å": 1.85}, {"state": "the products on the surface", "energy_eV": -0.76, "lengths_Å": {"Mo124–N126": 4.84, "Mo124–W77": 4.59, "N126–W77": 2.17}, "height_of_its_Mo_above_the_undisturbed_layer's_highest_heavy_atom_Å": 0.5, "bonded_neighbours_Å": {"W77": "N126 2.17, 10 W at 2.67 to 3.17", "Mo124": "N135 2.01, N144 2.04, N153 2.07, N111 2.25, W82 2.98", "N126": "C127 1.46, C125 1.47, W77 2.17, W73 2.35"}, "bader_charges_e": {"W77": 0.31, "Mo124": 1.6, "N126": -1.19}, "moments_muB": {"cell": 1.23, "W77": 0.0, "Mo124": 1.18, "N126": 0.0}, "work_function_eV": 3.03, "dipole_e_Å": 1.65}]}, {"sort": "scission of one of its C–H bonds", "equation": "Mo(NMe₂)₄ → C₈H₂₃MoN₄* + H*, by C–H scission", "outcome": "DFT converged a saddle. On the way in between the inhibitors, the potential found no hump that lay above both its own top of the reaction and a level 1.1 eV under the gas.", "doubts": ["Some of these results are doubtful; see the notes after them."], "values": [{"quantity": "energy of the saddle, from the layer and the gas apart", "eV": {"r²SCAN+rVV10": -0.37, "optB88-vdW": -0.35, "rev-vdW-DF2": -0.19}, "agreement": "The slab's 3 methods with dispersion agree on the sign, and span 0.18 eV, or 49% of r²SCAN+rVV10's value."}, {"quantity": "barrier, from the bound precursor to the saddle", "eV": {"r²SCAN+rVV10": 0.58, "optB88-vdW": 0.72, "rev-vdW-DF2": 0.64}, "agreement": "The slab's 3 methods with dispersion span 0.14 eV, or 24% of r²SCAN+rVV10's value."}, {"quantity": "that top less the same reaction's on the clean face, each from its own reactants apart, in its own cell and at its own best site, which needn't be the same one", "eV": {"r²SCAN+rVV10": 4.02, "optB88-vdW": 3.3, "rev-vdW-DF2": 3.63}, "agreement": "The slab's 3 methods with dispersion agree on the sign, and span 0.72 eV, or 18% of r²SCAN+rVV10's value."}, {"quantity": "reaction energy with all the products on the surface, from the layer and the gas apart", "eV": {"r²SCAN+rVV10": -1.7, "optB88-vdW": -1.5, "rev-vdW-DF2": -1.38}, "agreement": "The slab's 3 methods with dispersion agree on the sign, and span 0.32 eV, or 19% of r²SCAN+rVV10's value."}], "states": [{"state": "the reaction's top", "energy_eV": -0.37, "lengths_Å": {"C125–H128": 1.51, "H128–W77": 1.83, "C125–W77": 2.56}, "height_of_its_Mo_above_the_undisturbed_layer's_highest_heavy_atom_Å": 2.9, "bonded_neighbours_Å": {"W77": "H128 1.83, C125 2.56, 10 W at 2.67 to 3.18", "C125": "H130 1.09, H129 1.10, N126 1.43, W77 2.56", "H128": "W77 1.83"}, "bader_charges_e": {"W77": 0.21, "C125": 0.17, "H128": -0.18}, "work_function_eV": 2.72, "dipole_e_Å": 1.91}, {"state": "the products on the surface", "energy_eV": -1.7, "lengths_Å": {"C125–H128": 2.9, "H128–W77": 1.99, "C125–W77": 2.28}, "height_of_its_Mo_above_the_undisturbed_layer's_highest_heavy_atom_Å": 2.5, "bonded_neighbours_Å": {"W77": "H128 1.99, C125 2.28, 10 W at 2.72 to 3.21", "C125": "H130 1.09, H129 1.17, N126 1.46, W77 2.28, W78 2.53", "H128": "W76 1.90, W77 1.99, W81 2.12"}, "bader_charges_e": {"W77": 0.39, "C125": -0.05, "H128": -0.49}, "work_function_eV": 2.66, "dipole_e_Å": 1.96}], "positions_Å": {"the reaction's top": "W77 10.03 4.34 12.72; Mo124 10.77 3.63 17.97; C125 9.91 4.18 15.27; N126 11.06 4.20 16.12; C127 11.92 5.35 15.92; H128 10.24 3.22 14.15; H129 9.44 5.17 15.18; H130 9.17 3.47 15.65; H131 12.69 5.39 16.70; H132 11.36 6.29 15.91; H133 12.44 5.30 14.93; C134 8.20 5.01 18.50; N135 9.65 5.01 18.70; C136 10.13 6.30 19.17; H137 7.89 5.78 17.79; H138 7.68 5.20 19.45; H139 7.88 4.04 18.12; H140 9.70 6.54 20.15; H141 11.21 6.29 19.26; H142 9.84 7.11 18.48; C143 13.61 2.85 18.29; N144 12.48 3.54 18.89; C145 12.69 3.80 20.30; H146 13.88 1.94 18.84; H147 13.37 2.56 17.26; H148 14.50 3.50 18.26; H149 11.81 4.28 20.73; H150 13.55 4.46 20.45; H151 12.89 2.87 20.86; C152 9.19 1.70 19.56; N153 9.84 1.94 18.28; C154 10.09 0.69 17.58; H155 9.77 1.02 20.19; H156 8.20 1.25 19.41; H157 9.06 2.64 20.10; H158 10.52 0.88 16.60; H159 9.15 0.14 17.43; H160 10.77 0.04 18.14"}, "notes_on_the_results": {"doubts": ["Its saddle wasn't followed down to the reactants and the products."]}}, {"sort": "an attack at the inhibitor's own N–H", "equation": "[C₆H₅N]H* + Mo(NMe₂)₄ → [C₆H₅N]Mo(NMe₂)₃* + HNMe₂"}], "rates": {"celsius": [150, 250, 350], "gas_pressure_Pa": 10, "log10_collisions_with_a_site_per_second": [4.2, 4.1, 4.1], "the_whole_molecule": {"vibrations": "estimated", "entropy_of_adsorption_J_per_mol_K_at_250_C_and_1_bar": -205, "desorption": {"log10_prefactor_per_second_at_250_C": 18.6, "arrhenius_activation_energy_eV_at_250_C": {"r²SCAN+rVV10": 0.83, "rev-vdW-DF2": 0.72, "optB88-vdW": 0.96}, "log10_rate_constant_per_second": {"r²SCAN+rVV10": [8.7, 10.6, 11.9], "rev-vdW-DF2": [10.1, 11.7, 12.8], "optB88-vdW": [7.2, 9.4, 10.9], "spread": [2.9, 2.3, 1.9]}}, "log10_share_of_sites_taken_if_it_did_not_react": {"r²SCAN+rVV10": [-4.5, -6.5, -7.8], "rev-vdW-DF2": [-5.9, -7.6, -8.7], "optB88-vdW": [-3.0, -5.3, -6.8], "spread": [2.9, 2.3, 1.9]}}, "reactions": [{"equation": "Mo(NMe₂)₄ → Mo(NMe₂)₃* + NMe₂*", "note": "By r²SCAN+rVV10 at 150 °C its product mostly falls back, so its rate rests on the assumed further step, and would be higher if that is quicker, as when its parts move apart on the metal or one of them desorbs.", "vibrations": "estimated", "over_its_transition_state_from_the_bound_molecule": {"log10_prefactor_per_second_at_250_C": 8.1, "log10_rate_constant_per_second": {"r²SCAN+rVV10": [-3.6, -1.4, 0.1], "rev-vdW-DF2": [-8.9, -5.7, -3.5], "optB88-vdW": [-10.3, -6.8, -4.4], "spread": [6.7, 5.4, 4.5]}}, "log10_rate_per_site_per_second_if_it_were_the_only_reaction": {"r²SCAN+rVV10": [-10.4, -12.2, -13.4], "rev-vdW-DF2": [-16.3, -17.0, -17.4], "optB88-vdW": [-15.3, -16.2, -16.7], "spread": [5.9, 4.8, 4.0]}}, {"equation": "Mo(NMe₂)₄ → C₈H₂₃MoN₄* + H*, by C–H scission", "note": "By r²SCAN+rVV10 at 350 °C its H could return within a second, so its rate holds only if that H is carried off.", "vibrations": "estimated", "over_its_transition_state_from_the_bound_molecule": {"log10_prefactor_per_second_at_250_C": 13.3, "arrhenius_activation_energy_eV_at_250_C": {"r²SCAN+rVV10": 0.43, "rev-vdW-DF2": 0.49, "optB88-vdW": 0.58}, "log10_rate_constant_per_second": {"r²SCAN+rVV10": [8.2, 9.2, 9.9], "rev-vdW-DF2": [7.5, 8.6, 9.4], "optB88-vdW": [6.5, 7.8, 8.7], "spread": [1.7, 1.4, 1.2]}}, "log10_reverse_rate_constant_per_second": {"r²SCAN+rVV10": [-2.9, 0.2, 2.3], "rev-vdW-DF2": [-1.3, 1.6, 3.5], "optB88-vdW": [-0.7, 2.0, 3.8], "spread": [2.2, 1.8, 1.5]}, "log10_chance_that_a_colliding_molecule_reacts_before_it_leaves": {"r²SCAN+rVV10": [-0.6, -1.5, -2.0], "rev-vdW-DF2": [-2.6, -3.2, -3.5], "optB88-vdW": [-0.8, -1.7, -2.2], "spread": [2.0, 1.7, 1.5]}, "log10_rate_per_site_per_second_if_it_were_the_only_reaction": {"r²SCAN+rVV10": [3.6, 2.7, 2.1], "rev-vdW-DF2": [1.6, 1.0, 0.6], "optB88-vdW": [3.4, 2.5, 1.9], "spread": [2.0, 1.7, 1.5]}}, {"equation": "[C₆H₅N]H* + Mo(NMe₂)₄ → [C₆H₅N]Mo(NMe₂)₃* + HNMe₂, where the inhibitor's group is in square brackets", "vibrations": "estimated", "over_its_transition_state_from_the_bound_molecule": {"log10_prefactor_per_second_at_250_C": 10.5, "log10_rate_constant_per_second": {"r²SCAN+rVV10": [0.1, 2.1, 3.4], "rev-vdW-DF2": [-1.1, 1.1, 2.6], "optB88-vdW": [-0.8, 1.3, 2.8], "spread": [1.2, 1.0, 0.8]}}, "log10_rate_per_site_per_second_if_it_were_the_only_reaction": {"r²SCAN+rVV10": [-4.5, -4.4, -4.4], "rev-vdW-DF2": [-7.0, -6.5, -6.1], "optB88-vdW": [-3.8, -3.9, -4.0], "spread": [3.2, 2.6, 2.1]}}]}}, "run_times": ["annealing of the layer with the learned potential PET-MAD and D3(BJ), 2 runs (123 to 136 atoms): 211 to 296 s each on 16 vCPUs (AMD EPYC, Intel Xeon).", "search for the precursor's poses on the layer with the learned potential PET-MAD and D3(BJ), 2 runs (160 to 173 atoms): 932 to 933 s each on 16 vCPUs (AMD EPYC).", "search for the precursor's reaction in the layer with the learned potential PET-MAD and D3(BJ), 6 runs (160 to 173 atoms): 1,530 to 3,430 s each on 16 vCPUs (AMD EPYC).", "r²SCAN+rVV10 relaxation of a molecule in the DFT code, with the learned potential PET-MAD choosing the steps (37 atoms): 150 s on 16 vCPUs (AMD EPYC).", "r²SCAN+rVV10 single point of a molecule in the DFT code, with a search for lower electronic states (37 atoms): 86 s on 16 vCPUs (AMD EPYC).", "r²SCAN+rVV10 relaxation, with the learned potential PET-MAD choosing the steps, 19 runs (123 to 173 atoms): 40 to 2,213 s each on 16 vCPUs (AMD EPYC, Intel Xeon).", "anneals by molecular dynamics, and relaxations with a learned potential, and not DFT, 10 runs (160 to 173 atoms): 50 to 136 s each on one shared H100.", "r²SCAN+rVV10 single point, with a search for lower electronic states, 17 runs (123 to 173 atoms): 919 to 5,126 s each on 16 vCPUs (AMD EPYC, Intel Xeon).", "r²SCAN+rVV10 held relaxation, with the learned potential PET-MAD choosing the steps (173 atoms): 492 s on 16 vCPUs (Intel Xeon).", "r²SCAN+rVV10 search for a saddle in the DFT code, with the learned potential PET-MAD choosing the steps, 7 runs (160 to 173 atoms): 584 to 2,287 s each on 16 vCPUs (AMD EPYC, Intel Xeon).", "r²SCAN+rVV10 relaxation of a molecule in the DFT code, with the learned potential PET-MAD choosing the steps (10 atoms): 28 s on 8 vCPUs (AMD EPYC).", "r²SCAN+rVV10 single point of a molecule in the DFT code, with a search for lower electronic states (10 atoms): 24 s on 8 vCPUs (AMD EPYC).", "rev-vdW-DF2 single point, with a search for lower electronic states, 11 runs (123 to 173 atoms): 456 to 2,108 s each on 16 vCPUs (AMD EPYC, Intel Xeon).", "optB88-vdW single point, with a search for lower electronic states, 11 runs (123 to 173 atoms): 723 to 2,658 s each on 16 vCPUs (AMD EPYC, Intel Xeon).", "rev-vdW-DF2 single point of a molecule in the DFT code, with a search for lower electronic states (37 atoms): 50 s on 16 vCPUs (AMD EPYC).", "optB88-vdW single point of a molecule in the DFT code, with a search for lower electronic states (37 atoms): 51 s on 16 vCPUs (AMD EPYC).", "rev-vdW-DF2 single point, with a search for lower electronic states, 6 runs (160 to 173 atoms): 222 to 600 s each on 32 vCPUs (AMD EPYC).", "optB88-vdW single point, with a search for lower electronic states, 6 runs (160 to 173 atoms): 247 to 784 s each on 32 vCPUs (AMD EPYC).", "rev-vdW-DF2 single point of a molecule in the DFT code, with a search for lower electronic states (10 atoms): 25 s on 8 vCPUs (Intel Xeon).", "optB88-vdW single point of a molecule in the DFT code, with a search for lower electronic states (10 atoms): 25 s on 8 vCPUs (Intel Xeon).", "r²SCAN+rVV10 search for a saddle in the DFT code, with the learned potential PET-MAD choosing the steps, 2 runs (160 atoms): 821 to 1,474 s each on 32 vCPUs (AMD EPYC).", "r²SCAN+rVV10 single point, with a search for lower electronic states, 3 runs (160 atoms): 357 to 693 s each on 32 vCPUs (AMD EPYC, Intel Xeon).", "r²SCAN+rVV10 relaxation, with the learned potential PET-MAD choosing the steps (160 atoms): 719 s on 32 vCPUs (AMD EPYC)."]}